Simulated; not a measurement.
{"formula": "Ca2ScNbO6", "space_group": "P2_1/c", "property": "Seebeck coefficient against doping and temperature", "of": {"carriers": "electrons"}, "method": {"name": "Boltzmann equation at a constant relaxation time, on HSE06's bands with spin–orbit coupling, as our own script fitted them to its levels and r²SCAN's", "program": "The DFT code and BoltzTraP2 26.3.1", "known_error": "In our only tests with gaps over 1 eV in r²SCAN, on three oxides and TiCoSb, whose gaps reach 2.2 eV, it fell short of all 14 measured coefficients, typically by a third."}, "notes": ["BoltzTraP2 interpolated the bands from 249 k-points that symmetry leaves distinct, and misses further points near the edges by about 3 meV.", "Each mass is that of one parabolic band with as many electrons and the same conductivity or Seebeck coefficient.", "The values without an axis are for grains of all orientations side by side. In so low a symmetry the axes are the conductivity's principal ones, which are found anew at each doping and temperature.", "While one sign of carrier conducts, the coefficient depends on how the relaxation time changes with energy, and not on its length. The second set of values has scattering in proportion to the density of states, which in doped crystals missed measurements by more, nearly always falling short, and sometimes had the wrong sign.", "Doping only moves the Fermi level in the static crystal's bands, which is crude at 10²¹ per cm³. Phonon drag and polarons are left out, and whether the crystal can be so doped or so heated isn't calculated.", "The remaining notes are on the crystal's structure and ground state.", "In a wide-gap oxide of Ti, V, Nb, Ta, Mo or W, the gap in r²SCAN is typically 0 to 15% below the measured edge of absorption, by our tests."], "caution": "Some of these results are doubtful; see the notes after them.", "structure": {"cell": {"a": 5.485, "b": 5.658, "c": 9.581, "beta": 124.96}, "sites": [["Ca", "4e", 0.2615, 0.0516, 0.7486], ["Sc", "2a", 0, 0, 0], ["Nb", "2d", 0.5, 0, 0.5], ["O", "4e", 0.1591, 0.0339, 0.2571], ["O", "4e", 0.2576, 0.6962, 0.0495], ["O", "4e", 0.3604, 0.2104, 0.0539]], "relaxed_in": "r²SCAN", "starting_structure": "a calculated one from the Materials Project"}, "values": {"net_doping_per_cm3": [1e+18, 1e+19, 1e+20, 1e+21], "seebeck_coefficient_microvolt_per_K": {"300 K": [-511, -319, -176, -102], "600 K": [-696, -500, -315, -158], "900 K": [-771, -572, -377, -194]}, "seebeck_coefficient_with_scattering_by_density_of_states_microvolt_per_K": {"300 K": [-417, -224, -63, -49], "600 K": [-547, -351, -170, -83], "900 K": [-641, -444, -255, -119]}, "seebeck_coefficient_by_axis_microvolt_per_K": {"best conducting": {"300 K": [-505, -313, -184, -98], "600 K": [-699, -502, -315, -153], "900 K": [-775, -577, -382, -199]}, "second": {"300 K": [-519, -328, -171, -106], "600 K": [-696, -500, -316, -163], "900 K": [-767, -569, -373, -188]}, "third": {"300 K": [-509, -317, -173, -103], "600 K": [-694, -497, -313, -159], "900 K": [-770, -572, -377, -195]}}, "conductivity_over_relaxation_time_1e18_per_ohm_m_s": {"300 K": [0.027, 0.27, 2.4, 22], "600 K": [0.023, 0.23, 2.3, 21], "900 K": [0.021, 0.21, 2.1, 20]}, "conductivity_over_relaxation_time_by_axis_1e18_per_ohm_m_s": {"best conducting": {"300 K": [0.029, 0.29, 2.6, 25], "600 K": [0.025, 0.25, 2.4, 23], "900 K": [0.023, 0.23, 2.2, 22]}, "second": {"300 K": [0.027, 0.27, 2.5, 23], "600 K": [0.024, 0.24, 2.4, 23], "900 K": [0.023, 0.23, 2.2, 21]}, "third": {"300 K": [0.025, 0.24, 2.2, 19], "600 K": [0.02, 0.2, 2.0, 19], "900 K": [0.019, 0.19, 1.9, 18]}}, "fermi_level_above_the_conduction_band_bottom_eV": {"300 K": [-0.08, -0.02, 0.06, 0.18], "600 K": [-0.25, -0.13, 0.0, 0.16], "900 K": [-0.45, -0.27, -0.09, 0.12]}, "conductivity_mass_in_electron_masses": {"300 K": [1.0, 1.1, 1.2, 1.3], "600 K": [1.2, 1.2, 1.2, 1.3], "900 K": [1.3, 1.3, 1.3, 1.4]}, "seebeck_mass_in_electron_masses": {"300 K": [1.1, 1.2, 1.7, 3.7], "600 K": [2.4, 2.4, 2.7, 3.3], "900 K": [2.9, 2.9, 2.9, 3.0]}, "highest_power_factor_over_relaxation_time_1e10_W_per_m_K2_s": {"300 K": 23, "600 K": 53, "900 K": 76}, "doping_at_that_power_factor_per_cm3": {"300 K": 1e+21, "600 K": 1e+21, "900 K": 1e+21}, "seebeck_coefficient_at_that_power_factor_microvolt_per_K": {"300 K": -104, "600 K": -158, "900 K": -194}, "gap_of_these_bands_eV": 4.89}, "ground_state": {"method": "r²SCAN", "program": "dft", "energy_above_hull_meV_per_atom": 0, "magnetic_order": "none"}, "notes_on_the_results": {"notes": ["The bands are r²SCAN's, corrected by a fit to HSE06's own levels at 38 k-points. Near the edges the fit misses a point that is left out of it by about 6 meV, on average.", "The bands have a gap of 4.89 eV, against a gap of 3.82 eV in r²SCAN with spin–orbit coupling.", "Within 0.3 eV of their bottom, the conduction bands have minima at Γ (one valley), at Γ (one valley, 0.10 eV higher), at the zone-boundary point k = (0.5, 0.5, −0.5) (one valley, 0.16 eV higher) and at Γ (one valley, 0.21 eV higher). Here k is in the reciprocal axes of the conventional cell. Valleys with a barrier of under 15 meV between them count as one.", "The highest power factor is sought among the dopings of 10¹⁷ to 10²¹ per cm³ that give the coefficient the carriers' own sign, and leave the Fermi level within 0.5 eV of the gap. At 600 and 900 K it is still rising at one of those limits."]}, "run_times": {"this_property": ["r²SCAN+SOC single point with band energies, 8 runs (20 atoms, 36 k-points): from 21 s (bands at 5 k-points) to 76 s (bands at 74 k-points) on 16 vCPUs (Intel Xeon), summing to 5.1 min.", "Gaussian-process model of a hybrid's correction to the bands, 3 runs: 1 to 2 s each on 4 vCPUs (AMD EPYC), summing to 4 s.", "HSE06+SOC single point with band energies, 3 runs (20 atoms, 18 k-points, light settings): from 2.7 min (bands at 9 k-points) to 3.0 min (bands at 12 k-points) on 16 vCPUs (Intel Xeon), summing to 8.6 min.", "BoltzTraP2, band interpolation and Boltzmann transport (20 atoms, 22 bands, 249 irreducible k-points): 5 s on 4 vCPUs (AMD EPYC).", "BoltzTraP2, band interpolation and search for valleys (20 atoms, 22 bands, 249 irreducible k-points): 2 s on 4 vCPUs (AMD EPYC).", "Together these used 3.7 vCPU-hours."]}}